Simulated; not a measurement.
{"formula": "PdAgAu2", "space_group": "P4/mmm", "property": "orbital make-up of the electronic states", "method": {"name": "r²SCAN, with Löwdin's projections of the states", "program": "our DFT code", "known_error": "In our tests on 61 crystals, our DFT code and VASP agreed within 0.05 eV on a centre and 1 point on a share nine times in ten, but another choice of orbitals often changes a share by 10 to 60% of itself, and typically moves a centre by 0.1 eV, or by 0.3 for an early metal's d and 0.7 for a metal's p."}, "notes": ["Our DFT code projects the states on free atoms' orbitals, made orthogonal by Löwdin's method, and our own script averages over energy, so counts and shares are approximate.", "A shell's centre is the mean energy of the middle 80% of its filled states, over all its element's atoms, and its marks are the means around their 10% and 90% points. Its count includes its share of the bonds, so a formally empty shell has one too.", "Energies are from the Fermi level, and states are counted down to −12 eV. A shell may have gaps between its marks, so its centre is a mean and needn't be a level. Weight in a distant band can pull a mark far out, and the centre too.", "Densities of states are of both spins, and are converged to about 5%, except beside narrow peaks and in dips. Those at the Fermi level are averaged over about 0.1 eV, so beside a steep edge they take in its tail.", "These states are calculated without spin–orbit coupling, which would split Au 5d."], "caution": "Some of these results are doubtful; see the notes after them.", "structure": {"cell": {"a": 4.058, "c": 4.064}, "sites": [["Pd", "1a", 0, 0, 0], ["Ag", "1c", 0.5, 0.5, 0], ["Au", "2e", 0, 0.5, 0.5]], "relaxed_in": "r²SCAN", "starting_structure": "a calculated one from the Alexandria database"}, "values": {"filled_shells": {"Pd 4d": {"electrons_per_atom": 9.5, "centre_eV": -2.04, "lower_mark_eV": -4.8, "upper_mark_eV": -1.0}, "Ag 4d": {"electrons_per_atom": 9.9, "centre_eV": -4.37, "lower_mark_eV": -5.9, "upper_mark_eV": -2.4}, "Au 5d": {"electrons_per_atom": 9.8, "centre_eV": -4.12, "lower_mark_eV": -5.9, "upper_mark_eV": -1.9}}, "states_at_the_fermi_level_per_eV_per_atom": 0.28, "mean_states_per_eV_per_atom_in_ranges_from_the_fermi_level": {"−1.5 to 0 eV": 1.0, "−0.3 to 0 eV": 0.27, "0 to 0.3 eV": 0.34, "0 to 1.5 eV": 0.24}, "shares_at_the_fermi_level_percent": {"Pd 4d": 20, "Au 5d": 18, "Ag 4d": 5, "the rest": 57}, "states_at_the_fermi_level_per_eV_per_atom_of_its_element": {"Pd 4d": 0.22, "Ag 4d": 0.057, "Au 5d": 0.1}}, "ground_state": {"method": "r²SCAN", "program": "our DFT code", "energy_above_hull_meV_per_atom": 0, "magnetic_order": "none"}, "notes_on_the_results": {"notes": ["Within 1.5 eV of the Fermi level the density of states, per eV and atom and averaged over about 0.1 eV, is highest (2.28) at −1.30 eV. It stays above half of that from −1.83 to −0.98 eV, which reaches beyond those 1.5 eV. Within 1.5 eV of the Fermi level it is lowest (0.17) at +0.70 eV.", "The rest of the states lies in shells that aren't named, such as most elements' outer s, or in no orbital, as between the atoms. At the Fermi level it is so large that the named shells are a poor description. Most metals' empty p shells aren't projected on, so their neighbours' counts and shares take in part of that weight.", "The remaining notes are on the crystal's structure and ground state.", "Learned potentials relaxed some other structures of this formula and put them higher, and DFT didn't calculate them, so one may still be lower."]}, "run_times": {"this_property": ["Our DFT code, r²SCAN single point with density of states (4 atoms, 9×9×9 k-mesh, 16×16×16 k-mesh for the density of states): 20 s on 4 vCPUs (AMD EPYC)."]}}